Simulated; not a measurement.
{"formula": "NaCuZrS3", "space_group": "Cmcm", "property": "band gap under pressure", "method": {"name": "r²SCAN, from cells of slightly less and more volume with the shape and atoms relaxed, at 0 K", "program": "dft", "known_error": "In our tests of r²SCAN on nine mostly stiff crystals without moments, the gap's dE/d ln V was on average 1.0 eV from the measured one and its dE/dP 7 meV per GPa, though a soft crystal's error per GPa can be many times that."}, "notes": ["The remaining notes are on the crystal's structure and ground state.", "r²SCAN puts Cu's and Ag's filled d levels too high, so such a compound's gap is typically 0.6 to 1.1 eV too narrow, and can close."], "caution": "Some of these results are doubtful; see the notes after them.", "structure": {"cell": {"a": 3.704, "b": 12.969, "c": 9.782}, "sites": [["Na", "4c", 0, 0.2501, 0.25], ["Cu", "4c", 0, 0.5302, 0.25], ["Zr", "4a", 0, 0, 0], ["S", "4c", 0, 0.9229, 0.25], ["S", "8f", 0, 0.3693, 0.5604]], "relaxed_in": "r²SCAN", "starting_structure": "a calculated one from the Materials Project"}, "values": {"gap_slope_with_pressure_meV_per_GPa": -11.4, "gap_slope_with_log_volume_eV": 0.49, "least_direct_gap_slope_with_log_volume_eV": 0.23, "hydrostatic_bulk_modulus_GPa": 42.9}, "ground_state": {"method": "r²SCAN", "program": "dft", "energy_above_hull_meV_per_atom": 0, "band_gap_eV": 0.79, "magnetic_order": "none"}, "notes_on_the_results": {"notes": ["With 2% less and more volume (steps of 0.02 in ln V), and the shape and atoms relaxed, the pressure changes by +0.91 and −0.81 GPa, which is a bulk modulus of 42.9 GPa. Each 1% of volume changes a by 0.19%, b by 0.63% and c by 0.18%.", "The r²SCAN gap changes by −9 meV when squeezed and by +10 meV when stretched, so dE/d ln V is 0.49 eV and dE/dP is −11.4 meV per GPa.", "The least direct gap changes by −4 meV when squeezed and by +6 meV when stretched, so its dE/d ln V is 0.23 eV and its dE/dP is −5.4 meV per GPa.", "A slope of under 1 eV in the volume is within the method's error, so even its sign is unsure."]}, "run_times": {"this_property": ["r²SCAN relaxation in a fixed cell, 6 runs (12 atoms, 160 k-points): from 10 s (1 step) to 28 s (4 steps) on 16 vCPUs (AMD EPYC), summing to 99 s.", "r²SCAN single point with band energies, 3 runs (12 atoms, 120 k-points, bands at 28 k-points): 18 to 20 s each on 4 vCPUs (AMD EPYC), summing to 56 s.", "Together these used 30 vCPU-minutes."]}}